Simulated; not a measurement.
{"formula": "LiCo(SO4)(OH)", "space_group": "P2_1/c", "property": "orbital make-up of the electronic states", "method": {"name": "r²SCAN+U (U = 2.3 eV on Co), with Löwdin's projections of the states", "program": "our DFT code", "known_error": "In our tests on eleven compounds of Cr to Ni, VASP's U, which acts on other orbitals than our DFT code's, gave the d states 1 to 9 points more of the valence edge, in one made the lowest empty state another band's, and moved the d states' centre up by up to 0.4 eV and the anion's p down by up to 0.6 in the five where those were compared, while another choice of orbitals often changes a share by 10 to 60% of itself."}, "notes": ["Our DFT code projects the states on free atoms' orbitals, made orthogonal by Löwdin's method, and our own script averages over energy, so counts and shares are approximate.", "A shell's centre is the mean energy of the middle 80% of its filled states, over all its element's atoms, and its marks are the means around their 10% and 90% points. Its count includes its share of the bonds, so a formally empty shell has one too.", "What a shell has below the lowest energy that is counted, as in the 2s bands of N, O and F, is left out, so its count can be short.", "Energies are from the valence-band top, and states are counted down to −12 eV. A shell may have gaps between its marks, so its centre is a mean and needn't be a level. Weight in a distant band can pull a mark far out, and the centre too.", "The U lowers the filled states of the shell that it acts on and raises the empty ones, so these figures depend on its size.", "The shares of the highest filled and the lowest empty state are means over any states that are degenerate with them. Those within 0.3 eV can differ, since a flatter band nearby can outweigh that state.", "The rest of the states lies in shells that aren't named, such as most elements' outer s, or in no orbital, as between the atoms. Most metals' empty p shells aren't projected on, so their neighbours' counts and shares take in part of that weight.", "The remaining notes are on the crystal's structure and ground state.", "In our tests on oxides, the gap in r²SCAN with a U missed measured ones by 0.5 eV on average, and was about as often too wide as too narrow.", "r²SCAN+U can choose the wrong magnetic order, or give one to a crystal that really has none."], "caution": "The crystal's structure or ground state is in some doubt; see the notes after the results.", "values": {"filled_shells": {"Co 3d": {"electrons_per_atom": 7.2, "centre_eV": -2.35, "lower_mark_eV": -5.2, "upper_mark_eV": -0.4}, "H 1s": {"electrons_per_atom": 0.3, "centre_eV": -6.4, "lower_mark_eV": -7.7, "upper_mark_eV": -4.1}, "S 3p": {"electrons_per_atom": 1.2, "centre_eV": -7.35, "lower_mark_eV": -8.0, "upper_mark_eV": -4.9}, "O 2p": {"electrons_per_atom": 5.0, "centre_eV": -4.0, "lower_mark_eV": -7.7, "upper_mark_eV": -1.5}}, "shares_within_0.3_eV_of_the_valence_band_top_percent": {"Co 3d": 66, "O 2p": 32, "the rest": 2}, "shares_within_0.3_eV_of_the_conduction_band_bottom_percent": {"Co 3d": 95, "O 2p": 3, "the rest": 2}, "shares_of_the_highest_filled_state_percent": {"Co 3d": 56, "O 2p": 41, "the rest": 2}, "shares_of_the_lowest_empty_state_percent": {"Co 3d": 94, "O 2p": 4, "the rest": 2}}, "structure": {"cell": {"a": 9.639, "b": 5.414, "c": 7.329, "beta": 110.01}, "sites": [["Li", "4e", 0.0814, 0.0649, 0.3184], ["Co", "4e", 0.4448, 0.2355, 0.377], ["H", "4e", 0.3328, 0.4984, 0.0974], ["S", "4e", 0.2102, 0.5608, 0.5128], ["O", "4e", 0.0942, 0.0815, 0.866], ["O", "4e", 0.1617, 0.6828, 0.0168], ["O", "4e", 0.2404, 0.0551, 0.206], ["O", "4e", 0.349, 0.556, 0.4639], ["O", "4e", 0.4323, 0.0681, 0.6305]], "relaxed_in": "r²SCAN+U (U = 2.3 eV on Co)", "starting_structure": "a measured one from the Crystallography Open Database"}, "ground_state": {"method": "r²SCAN+U", "program": "our DFT code", "energy_above_hull_meV_per_atom": 0, "magnetic_order": "antiferromagnetic"}, "notes_on_the_results": {"notes": ["The remaining notes are on the crystal's structure and ground state.", "The electrons with a U may settle in several states, and this is the lowest that a search found in this cell."]}, "run_times": {"this_property": ["Our DFT code, r²SCAN+U single point with density of states (36 atoms, 60 k-points, 480-point k-mesh for the density of states, spin-polarised): 10 min on 16 vCPUs (AMD EPYC)."]}}